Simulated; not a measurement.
{"formula": "Hg2MnTi2S6", "space_group": "C2/m", "property": "magnetic ground state among collinear orders", "method": {"name": "r²SCAN+rVV10", "program": "dft", "known_error": "On metals of V to Ni other than oxides and halides in our tests, it told rightly whether a magnet has a net moment or is an antiferromagnet in 82 of 96, made strong magnets' net moments 14% too large on average, and gave moments to 13 of 22 that have no magnetic order. Its competing phases and elements may have used any of our builds. Put on one zero, their energies agreed within 0.13 meV per atom in nine of ten, but about one magnetic run in fifty ended in another state."}, "notes": ["The moments are spins alone, and a site's is that within a sphere whose radius is about 0.4 of its atom's shortest bond.", "The values with spin–orbit coupling rest on a further run, with no atom moved and the spins started along c. All the others leave it out.", "Moments that are too large can reverse the polarisation's sign, as they do in iron.", "In our tests, without rVV10, r²SCAN made most magnetic metals' net moments too large, a few by over half. A weak moment can be several times too large, and even a large one may not be real.", "Without a U, r²SCAN+rVV10 can turn an insulating sulfide or selenide with moments into a metal, as r²SCAN did GaV₄S₈ in our tests, though most such metals had no gap in HSE06 either."], "caution": "Some of these results are doubtful; see the notes after them.", "structure": {"cell": {"a": 5.76, "b": 10.138, "c": 9.136, "beta": 110.29}, "sites": [["Hg", "4g", 0, 0.2458, 0], ["Mn", "2c", 0, 0, 0.5], ["Ti", "4h", 0, 0.3349, 0.5], ["S", "4i", 0.2337, 0, 0.3336], ["S", "8j", 0.2502, 0.1619, 0.6631]], "relaxed_in": "r²SCAN+rVV10", "starting_structure": "a calculated one from the Alexandria database"}, "values": {"magnetic_order": "ferromagnetic", "kind_of_order_is_decided_in_this_method": false, "net_moment_μB_per_formula_unit": 2.73, "magnetisation_T": 0.13, "site_moments_μB": {"Mn": 2.88, "Ti": -0.08}, "spin_polarisation_at_fermi_level_percent": -40, "with_spin_orbit": {"sizes_of_spin_moments_μB": {"Mn": 2.9}, "net_spin_moment_μB_per_formula_unit": 2.78}, "without_it_on_the_same_k_points": {"sizes_of_spin_moments_μB": {"Mn": 2.9}, "net_spin_moment_μB_per_formula_unit": 2.78}, "list_of_orders": [{"order": "parallel spins", "energy_meV_per_magnetic_atom": 0}, {"order": "spins opposed in none of the Mn–Mn pairs at 5.76 Å, none at 5.83 Å and all at 8.95 Å", "energy_meV_per_magnetic_atom": 0.0}, {"order": "spins opposed in half of the Mn–Mn pairs at 5.76 Å, 3/4 at 5.83 Å and all at 8.95 Å", "energy_meV_per_magnetic_atom": 3.6}, {"order": "spins opposed in none of the Mn–Mn pairs at 5.76 Å, all at 5.83 Å and all at 8.95 Å", "energy_meV_per_magnetic_atom": 4.3}, {"order": "spins opposed in all of the Mn–Mn pairs at 5.76 Å, half at 5.83 Å and all at 8.95 Å", "energy_meV_per_magnetic_atom": 10.5}]}, "ground_state": {"method": "r²SCAN+rVV10", "program": "dft", "energy_above_hull_meV_per_atom": 84}, "notes_on_the_results": {"notes": ["By their coarse meshes of k-points, the list's energies can be several meV off.", "The polarisation is averaged over about 0.1 eV, and is negative since it favours the minority spin.", "The crystal's relaxation moved far from the starting structure.", "The crystal's strongest bonds, judged by their lengths, formed layers before its relaxation, and now form a three-dimensional network.", "The magnetic order is undecided, since the lowest states are too close to rank with confidence. One of them has opposed spins and no net moment, and the values are for another.", "This is the lowest state found from 12 collinear starts. The list's distances and energies, per Mn, are from rougher runs with fewer k-points, on the structure relaxed from parallel spins. With the two compared states relaxed and with the full k-points, the best other state lies 1.0 meV per Mn higher. The list leaves out further states, from +9.9 up."]}}